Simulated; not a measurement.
{"formula": "Hf2TaZn", "space_group": "P4/mmm", "property": "electric field gradients and quadrupole couplings", "method": {"name": "r²SCAN", "program": "dft", "known_error": "In our tests on 74 crystals, 83 quadrupole couplings of various elements lay typically 10% from the measured ones, and within 25% four times in five, though small ones can be far off."}, "notes": ["The gradients are for atoms at rest. Vzz is the tensor's principal value of largest size. A coupling is the size of eQVzz/h, for the isotope's tabulated quadrupole moment Q (Stone, IAEA, INDC(NDS)-0833, 2021).", "Spin–orbit coupling is left out, which can move the gradients at and beside Hf and Ta. In our tests it moved some heavy elements' by next to nothing, and Bi's in Bi₂Se₃ by over half."], "caution": "Some of these results are doubtful; see the notes after them.", "values": {"sites": {"Hf": {"Vzz_1e21_V_per_m2": 3.32, "asymmetry": 0.0, "isotope": "177Hf", "quadrupole_coupling_size_MHz": 271, "highest_NQR_line_MHz": 58.0}, "Ta": {"Vzz_1e21_V_per_m2": 19.7, "asymmetry": 0.0, "isotope": "181Ta", "quadrupole_coupling_size_MHz": 1513, "highest_NQR_line_MHz": 324}, "Zn": {"Vzz_1e21_V_per_m2": -0.07, "asymmetry": 0.0, "Vzz_axis": "along c", "isotope": "67Zn", "quadrupole_coupling_size_MHz": 0.195, "highest_NQR_line_MHz": 0.058}}}, "structure": {"cell": {"a": 3.258, "c": 7.224}, "sites": [["Hf", "2g", 0, 0, 0.26], ["Ta", "1c", 0.5, 0.5, 0], ["Zn", "1d", 0.5, 0.5, 0.5]], "relaxed_in": "r²SCAN", "starting_structure": "a calculated one from the Alexandria database"}, "ground_state": {"method": "r²SCAN", "program": "dft", "energy_above_hull_meV_per_atom": 96, "magnetic_order": "none"}, "notes_on_the_results": {"notes": ["At Hf and Ta, a coarser mesh of k-points may change the gradient by up to a quarter, or by 0.04 × 10²¹ V/m² where it is small."]}, "run_times": {"this_property": ["r²SCAN single point with electric field gradients (4 atoms, 12,672 k-points): 25 s on 16 vCPUs (Intel Xeon).", "r²SCAN single point with electric field gradients (4 atoms, 5,184 k-points): 42 s on 4 vCPUs (Intel Xeon).", "Together these used 9.5 vCPU-minutes."]}}